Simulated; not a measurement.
{"formula": "Na2UF6", "space_group": "Immm", "property": "lattice thermal conductivity", "of": {"temperature_K": 300}, "method": {"name": "the phonons' Boltzmann equation with three-phonon, four-phonon and isotope scattering but none by spins, and wave-like tunnelling between branches, on forces from r²SCAN+U", "program": "The DFT code, phono3py 4.13 and FourPhonon 1.3, with our own scripts for the force constants", "known_error": "In our tests near 300 K, some in PBEsol, crystals that were too anharmonic for this method or had imaginary modes came out at 0.3 to 4 times the measured value."}, "notes": ["The crystal is taken as perfectly ordered, and any mixing of its elements on one kind of site, as in a solid solution, would usually lower the conductivity, and greatly if their masses differ widely.", "An element's sites are numbered in the order in which the structure lists them.", "Wavevectors q are in the reciprocal axes of the conventional cell.", "The vibrations are calculated without spin–orbit coupling, which can shift them with such heavy atoms.", "The remaining notes are on the crystal's structure and ground state.", "A real form can lie above another if it is made at high pressure or temperature. DFT can also misrank two forms, as r²SCAN puts rutile above anatase, and hcp Co above bcc.", "The ground state's moments on uranium are the spins alone, without the orbital moments that spin–orbit coupling brings. The real moments on uranium, and their order, may be quite different, or they may vanish.", "In our tests on UO₂, CeO₂ and CeF₃, the gap in r²SCAN+U was about 1 to 3 eV too narrow (against the measured gaps in Chen and Kaltsoyannis, J. Phys. Chem. C 126, 11426, 2022; Lukens et al., Chemical Science, 2023; and Itoh et al., Journal of Luminescence, 2009).", "With spin–orbit coupling a gap in r²SCAN+U is usually too narrow, so it needn't be nearer the real one than the gap without.", "r²SCAN+U can choose the wrong magnetic order, or give one to a crystal that really has none."], "caution": "Some of these results are doubtful; see the notes after them.", "structure": {"cell": {"a": 4.044, "b": 5.514, "c": 11.193}, "sites": [["Na", "4i", 0, 0, 0.3302], ["U", "2a", 0, 0, 0], ["F", "4h", 0, 0.2709, 0.5], ["F", "8l", 0, 0.2468, 0.1552]], "relaxed_in": "r²SCAN+U (U = 1 eV on uranium)", "starting_structure": "a calculated one from the Materials Project"}, "values": {"conductivity_W_per_m_K": null}, "ground_state": {"method": "r²SCAN+U", "program": "dft", "energy_above_hull_meV_per_atom": 12, "magnetic_order": "antiferromagnetic"}, "notes_on_the_results": {"notes": ["The conductivity isn't settled, since at 300 K the calculated widths of its phonons are on average 16.3% of their frequencies, counting none as over 100%, and we trust this perturbation theory only up to 8%. The fitted force constants give no imaginary phonon.", "The solution itself came to 1.63 W/(m K), as a mean over directions. That and the figures below may be far off, and count as no values. In our tests, crystals that were too anharmonic mostly came out at 0.4 to 0.9 times their measured conductivities, but CuI at 4 times. The force constants were fitted to the forces in 66 randomly displaced supercells, with Born charges found by perturbation theory with PBEsol+U, on the crystal as relaxed in that, with a U of 4 eV on uranium.", "By direction, the solution came to 2.19 W/(m K) along a, 1.43 along b and 1.27 along c.", "The forces are those of the antiferromagnetic state that was calculated, at 0 K. Its spins or orbitals then have less symmetry than the crystal, so the fit averages the force constants over their domains, and misses the harmonic forces by 0.3%. Heat that the spins carry is left out, and so is their scattering of phonons. That scattering would lower the lattice's part, above all where the spins are disordered. In our test at 300 K, MnF₂, MnO and MnTe, and NiO and Fe₂O₃ with a U, came out at 0.7 to 1.4 times their measured conductivities, but Cr₂O₃ at 3.4 times.", "The heat capacity is 2.65 MJ/(m³ K). In displacements as large as classical thermal motion's, the cubic forces are 21% of the harmonic ones. The strongest bonds set that figure, which says little of a loosely held atom. Over all the modes, most of which carry little heat, the phonons' widths are on average 16.3% of their frequencies. Four-phonon collisions make 23% of the scattering of those that carry the heat.", "Half of the heat is carried by phonons below 48 cm⁻¹, and nine tenths below 335, in a spectrum that reaches 512. Half is carried by free paths of over 7.6 nm, in modes that hold 0.92% of the heat capacity. Half is carried by phonons that are faster than 2.5 km/s, and half by those that live longer than 2.8 ps. These medians follow whichever modes still carry the heat, so more scattering can raise them.", "By frequency, in steps of 50 cm⁻¹ from zero, the shares of the heat are 52, 26, 5, 2, 2, 2, 1, 3 and 4%, with 3% above 450. By branch, counted from the lowest at each wavevector, the first 6 carry 11, 39, 25, 5, 1 and 1%, and the other 21 together 18%.", "These are the 8 modes with the largest shares of the heat on this mesh of 1,170 wavevectors, each with its number of equivalent wavevectors, its frequency, speed and lifetime, and their joint share: branch 2 at q = (0, 0, 1/5), ×2, 15 cm⁻¹, 2.5 km/s, 150 ps, 7.2%; branch 2 at q = (1/13, 0, 0), ×2, 16 cm⁻¹, 2.6 km/s, 88 ps, 5.0%; branch 3 at q = (1/13, 0, 1/5), ×4, 40 cm⁻¹, 4.5 km/s, 9.2 ps, 2.7%; branch 3 at q = (1/13, 0, 0), ×2, 32 cm⁻¹, 4.9 km/s, 11 ps, 2.2%; branch 3 at q = (0, 1/9, 0), ×2, 29 cm⁻¹, 4.1 km/s, 14 ps, 2.2%; branch 2 at q = (1/13, 1/9, 0), ×4, 28 cm⁻¹, 2.9 km/s, 17 ps, 2.2%; branch 2 at q = (1/13, 1/9, 1/5), ×8, 30 cm⁻¹, 3.0 km/s, 8.0 ps, 1.9%; branch 2 at q = (0, 1/9, 1/5), ×4, 22 cm⁻¹, 2.4 km/s, 20 ps, 1.7%. The modes nearest Γ also stand for the longer waves that the mesh misses, so their shares, and those of the lowest frequencies, depend on the mesh. The four-phonon rates are sampled at random, so the lifetime and share of a mode that is scattered mostly that way can be far off.", "It would be 26% higher without four-phonon scattering, the same with one isotope of each element, and 1% lower by relaxation times, which treat every collision as resisting the flow. Tunnelling between modes gives 24% of it, or 0.40 W/(m K), which is left out of the shares of the heat above. Our own correction for the longest sound waves, which phono3py's mesh samples poorly, gives 10% of the conductivity. In grains of 100 nm, whose walls scatter every phonon, it is 1.38 W/(m K), or 85% as much. That includes 0.40 W/(m K) of tunnelling, which was calculated again with the walls' scattering added to the modes' widths. Of the heat in those grains, tunnelling aside, half is carried below 58 cm⁻¹ and nine tenths below 367, and the lowest three branches carry 68%. With tunnelling, the conductivity within such a grain is 1.89 W/(m K) along a, 1.31 along b and 0.94 along c. Tunnelling isn't calculated again for the mean values without four-phonon scattering and with one isotope of each element, but is held at 0.40 W/(m K).", "By the fitted force constants, the lowest optical mode at Γ is 106 cm⁻¹, with 99% of its kinetic energy on F (91% on F2); and the lowest mode of the waves that double the cell, at q = (1/2, 0, 1/2), is 32 cm⁻¹, with 95% of its kinetic energy on F (59% on F2 and 36% on F1). Under 40 cm⁻¹ the fit can be off by tens of cm⁻¹, and can hide a weak instability. A mode can be low because its atoms are heavy, so these shares needn't show which atom is held most loosely.", "At 300 K its phonons are strongly damped. Heat then also shifts their frequencies, which is left out, and can change the value by a third or more.", "A separate calculation of its harmonic spectrum, by frozen waves, found no imaginary mode at its own wavevectors.", "The remaining notes are on the crystal's structure and ground state.", "The crystal lies 12 meV per atom above another structure of this formula, a measured one (COD 1001038) in space group P3."]}, "run_times": {"this_property": ["Drawing of randomly displaced supercells: 2 s on 4 vCPUs (Intel Xeon).", "r²SCAN+U single point, 70 runs (spin-polarised): from 47 s (54 atoms, 4 k-points) to 13 min (90 atoms, 2×2×2 k-mesh) on 16 vCPUs, summing to 4.4 h.", "PBEsol+U single point, 4 runs (18 atoms, spin-polarised): from 15 s (3×3×3 k-mesh, light settings) to 26 s (32 k-points) on 4 vCPUs (Intel Xeon), summing to 74 s.", "PBEsol+U single point (18 atoms, 180 k-points, spin-polarised): 15 s on 16 vCPUs (Intel Xeon).", "PBEsol+U search for the lowest filling of the orbitals, 2 runs (18 atoms, 18 k-points, spin-polarised, light settings): 15 to 73 s each on 4 vCPUs (Intel Xeon).", "PBEsol+U relaxation (18 atoms, 32 k-points, spin-polarised, 6 steps): 30 s on 16 vCPUs (Intel Xeon).", "PBEsol+U single point with band energies, 2 runs (18 atoms, 180 k-points, spin-polarised): 20 s (bands at 31 k-points) and 30 s (bands at 88 k-points) on 16 vCPUs (Intel Xeon).", "PBEsol+U DFPT permittivity and Born charges with their ground state (18 atoms, 32 k-points, spin-polarised): 1.8 min on 16 vCPUs (Intel Xeon).", "phono3py and FourPhonon, phonon Boltzmann transport with three-phonon scattering and randomly sampled four-phonon processes, after a fit of force constants to given forces (9 atoms, 1,170 three-phonon q-points): 4.0 min on 16 vCPUs (Intel Xeon).", "Together these used 73 vCPU-hours."]}}